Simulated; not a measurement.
{"property": "binding of a point defect to a dislocation", "host": "ZnS", "host_structure": "zinc-blende", "dislocation": "30° Shockley partial", "burgers_vector": "1/6⟨112⟩, 2.20 Å long", "line": "⟨110⟩", "glide_plane": "{111}", "core": "Zn core", "form": "glide set, unreconstructed", "defect": "Cd in place of Zn", "series": ["Substitutes for Zn, and its vacancy, at the 30° Shockley partial (Zn core) in ZnS, by defect", "Cd in place of Zn at the dislocations of ZnS, by dislocation"], "definition": "The defect's energy in the perfect crystal less that at its best place found at the core, each over the same cell without it, so that a positive value means attraction. The defect is defined by the atoms added and removed, and may take any shape. The main value has the Fermi level at the middle of each method's own gap, and on each side the charge that HSE06 makes stable there, among those found. The cores' own bands keep their filling.", "cell": "A periodic cell of 576 atoms, 15.2 Å long along the line, has two straight dislocations of opposite sign, joined by a ribbon of intrinsic stacking fault. Each lies 18 Å from the nearest other, and the cell was strained to cancel its mean stress, except along the line. The two cores are chemically unlike, and can carry opposite charges, which shifts each one's electrostatic potential. One dislocation takes the defect.", "method": "Plane-wave PAW DFT in our DFT code, at 0 K, with no vibrations or spin–orbit coupling. Every run has a cutoff of 330 eV (the middle of its fade, and below the program's default for many elements) and Gaussian smearing of 0.01 eV. r²SCAN relaxed the structures, at its own lattice. The values in HSE06 and a dielectric-dependent r²SCAN hybrid (18.4% exact exchange, which is 1/ε∞ in r²SCAN) are single points on those. Each supercell's energy follows our DFT code's search for lower electronic states, magnetic ones included. The reference is a perfect supercell of 576 atoms with the same length along the line. Forces are under 0.02 eV/Å, at the k-point (¼, ¼, ¼). Charged cells have Kumagai and Oba's correction, with r²SCAN's static permittivity (a mean of 8.5), and the two cells are aligned by the potential at the atoms farthest from the cores. A charge counts only where our own test finds its carriers bound to the defect, and not spread through the cell or along a core. A carrier that only a hybrid's own relaxation would trap is missed.", "search": "At the core the learned potential PET-MAD made 56 relaxations, from unlike sites and from random leaps. At each charge of the main search another learned potential relaxed 34 starts. DFT relaxed 20 structures: the lowest of those and some sites picked for their strain or bonding, and at other charges its own lowest and some with a bond opened. The perfect crystal was searched likewise, with 4 in DFT.", "known_errors": "This kind of calculation missed its small check against measurements. In Si, r²SCAN binds neutral O 44% and neutral B 90% more strongly than measured, and neutral Au 53% more weakly, though measurements average over sites. A weaker check of sites, mostly against images of nitride alloys, passed with 9 of 10: in eight cases in GaN, AlN and diamond (four from one experiment) r²SCAN puts the solute on the observed side of the core, as its size alone would, and in GaN it picks the dislocation that gathers more Al, but not the one that gathers more Mg. Binding energies in other hosts, and the charge levels, are unchecked. In 15 repeats, a cell with 1.8 times the atoms changed r²SCAN's binding by 0.025 eV (3%) on average, and by up to 0.08 eV (20%) for a charged dopant in GaAs. In 5, a longer line changed it by 0.016 eV (1%) on average. In 29 random cases, two searches from different seeds, one twice as wide and neither with exchanges of atoms, gave main values within 0.05 eV in 25. For a vacancy and an interstitial in SiC they differed by 0.6 and 0.7 eV (19 and 66%). In 6 cases the energy at some charge differed by over 0.1 eV, so the other charges and the levels are less sure. On 67 bindings in 14 semiconductors, r²SCAN in VASP differed by 0.024 eV (2%) on average, and at most by 0.18 eV (43%), for Cu in InP. That leaves out five in which VASP ended in another spin state, and those in which it gave no value. In 58 tests of r²SCAN, PBEsol and RPBE on small cells, these settings gave forces within 0.5% of those at 600 eV with the default cores.", "charge": {"at_the_core": 0, "in_the_perfect_crystal": 0}, "binding_energy_eV": {"r²SCAN": 0.14, "HSE06": 0.13, "dielectric-dependent r²SCAN hybrid": 0.14}, "by_charge": {"+2": {"r²SCAN at the core": "changes the other dislocation's bonds, probably by passing carriers to it", "r²SCAN in the perfect crystal": "leaves holes in a band"}, "0": {"r²SCAN at the core": "4 S at 2.50–2.56 Å, 0.0 μB", "r²SCAN in the perfect crystal": "4 S at 2.50 Å, 0.0 μB", "binding_eV": {"r²SCAN": 0.14, "HSE06": 0.13}}, "−1": {"r²SCAN at the core": "4 S at 2.51–2.53 Å, 1.0 μB", "r²SCAN in the perfect crystal": "not calculated"}, "−2": {"r²SCAN at the core": "4 S + 1 Zn at 2.53–2.97 Å, 0.0 μB, but not stable while the clean core is neutral, so the core itself may hold these carriers", "r²SCAN in the perfect crystal": "leaves electrons in a band"}}, "charge_levels": {"about": "Transitions between the charges that count, in eV above the perfect crystal's valence edge, so with no shallow, hydrogen-like ones. HSE06 has only the charges that r²SCAN makes stable, or nearly so, in or near its gap, at the core or in the crystal. The core's are given only within the window in which the clean core stays neutral, as judged by the clean array's bands and by opening or forming a bond to trap two carriers, with like trials of one.", "r²SCAN": {"crystal's_gap": 2.71, "in_the_perfect_crystal": "none found", "window": [0.99, 1.88], "at_the_core": {"0/−1": 1.85}, "binding_eV_with_the_Fermi_level_at_the_window's_ends": [0.14]}, "HSE06": {"crystal's_gap": 3.38, "in_the_perfect_crystal": "none found", "window": [1.05, 2.42], "at_the_core": "none found", "binding_eV_with_the_Fermi_level_at_the_window's_ends": [0.13, 0.15]}}, "by_place": {"about": "r²SCAN's binding at each unlike place that it relaxed, with the charge 0 there and in the perfect crystal.", "columns": ["x from the core's middle (Å)", "y", "the clean site's volume (% over the crystal's)", "nearest atoms", "binding (eV)"], "rows": [[1.8, -3.3, 4.0, "4 S at 2.50–2.56 Å", 0.14], [-1.6, -3.3, 3.3, "4 S at 2.49–2.56 Å", 0.13], [3.1, -0.1, -0.9, "4 S at 2.47–2.56 Å", 0.1], [-9.3, -9.4, 0.0, "4 S at 2.50 Å", 0.0, "between the dislocations"], [0.1, 0.1, 14.1, "3 S at 2.41–2.43 Å", -0.03], [2.3, 3.1, -2.2, "4 S at 2.46–2.52 Å", -0.07]]}, "structures_in_r²SCAN": {"about": "Of the main states. Atoms are given in Å from the guest, with z along the line, and at the core y normal to {111}. The crystal's nearest neighbours are 2.33 Å apart. A Löwdin charge depends on its basis, and suits only a comparison of the two places.", "clean_core": {"period_ang": 3.81, "in_7.62_ang_of_line": {"rings_of_3_4_5_or_7_atoms": {}, "atoms_without_their_four_usual_neighbours": {"Zn bonded to 3 S": 2}}, "shortest_and_longest_bonds_ang": {"Zn–S": [2.24, 2.41]}, "least_and_greatest_bond_angle_deg": [95, 126]}, "at_the_core": {"ang_from_the_core's_middle": 3.7, "side": "away from the extra half-plane (stretched)", "clean_site's_Voronoi_volume_percent_over_the_crystal's": 4.0, "clean_site's_neighbours": {"S": 4}, "nearest_atoms": "4 S at 2.50–2.56 Å", "ang_off_its_site": 0.03, "host_atoms_that_moved_over_0.3_bonds": 0, "Lowdin_charge_e": 1.31, "moment_added_to_the_cell_muB": 0.0, "atoms": ["Cd 0.00 0.00 0.00", "S 1.23 -0.77 2.03", "S 1.22 -0.78 -2.04", "S -2.38 -0.71 -0.37", "S 0.23 2.53 0.29", "Zn -3.44 0.04 1.54", "Zn 1.13 -3.12 1.86", "Zn -2.26 -3.08 -0.25", "Zn 0.03 0.02 3.85", "Zn 0.03 0.01 -3.86", "Zn 1.13 -3.13 -2.00", "Zn 3.43 0.02 -1.84", "Zn 1.40 3.26 -1.62", "Zn -1.73 3.48 0.79", "Zn 3.44 0.03 2.02", "S -2.21 -0.64 3.47", "Zn -3.46 0.04 -2.32", "Zn 1.41 3.26 2.23"]}, "in_the_perfect_crystal": {"nearest_atoms": "4 S at 2.50 Å", "ang_off_its_site": 0.0, "host_atoms_that_moved_over_0.3_bonds": 0, "Lowdin_charge_e": 1.32, "moment_added_to_the_cell_muB": 0.0, "relaxation_volume_from_the_cell's_pressure_ang3": 10.3, "atoms": ["Cd 0.00 0.00 0.00", "S 1.18 -0.84 2.04", "S 1.18 -0.84 -2.04", "S 0.00 2.50 0.00", "S -2.36 -0.84 0.00", "Zn 0.00 0.00 -3.85", "Zn 0.00 0.00 3.85", "Zn -1.11 3.15 -1.93", "Zn -3.34 0.00 -1.93", "Zn -1.11 3.15 1.93", "Zn -3.34 0.00 1.93", "Zn 2.23 3.15 0.00", "Zn -2.23 -3.15 0.00", "Zn 3.35 0.00 -1.93", "Zn 3.35 0.00 1.93", "Zn 1.12 -3.16 -1.93", "Zn 1.12 -3.16 1.93"]}}, "run_times": ["r²SCAN relaxation of the host alone in the dipole's cell, with a search for lower electronic states, in our DFT code (576 atoms): 43 s on one H100.", "a search of a defect's sites and shapes, with the learned potential PET-MAD, 2 runs (576 atoms): 221 to 275 s each on 16 vCPUs (AMD EPYC 9755).", "r²SCAN relaxation of the defect in the dipole's cell, with a search for lower electronic states, in our DFT code, 20 runs (576 atoms): 40 to 380 s each on one H100.", "relaxations with a learned potential, and not DFT, 7 runs (576 atoms): 6 to 13 s each on one shared H100.", "r²SCAN relaxation of the host after the guest has left, in the dipole's cell, with a search for lower electronic states, in our DFT code, 4 runs (576 atoms): 47 to 63 s each on one H100.", "HSE06 single point of the defect in the dipole's cell, with a search for lower electronic states, in our DFT code, 3 runs (576 atoms): 85 to 92 s each on one H100.", "HSE06 single point of the host alone in the dipole's cell, with a search for lower electronic states, in our DFT code (576 atoms): 93 s on one H100.", "r²SCAN relaxation of carriers that the clean core traps, in the dipole's cell, with a search for lower electronic states, in our DFT code, 6 runs (576 atoms): 62 to 359 s each on one H100.", "HSE06 single point of carriers that the clean core traps, in the dipole's cell, with a search for lower electronic states, in our DFT code, 3 runs (576 atoms): 88 to 90 s each on one H100.", "dielectric-dependent r²SCAN hybrid single point of the defect in the dipole's cell, with a search for lower electronic states, in our DFT code (576 atoms): 125 s on one H100.", "dielectric-dependent r²SCAN hybrid single point of the host alone in the dipole's cell, with a search for lower electronic states, in our DFT code (576 atoms): 127 s on one H100.", "r²SCAN relaxation of the host alone in the perfect supercell, with a search for lower electronic states, in our DFT code (576 atoms): 36 s on one H100.", "r²SCAN relaxation of the defect in the perfect supercell, with a search for lower electronic states, in our DFT code, 4 runs (576 atoms): 40 to 51 s each on one H100.", "HSE06 single point of the defect in the perfect supercell, with a search for lower electronic states, in our DFT code (576 atoms): 88 s on one H100.", "HSE06 single point of the host alone in the perfect supercell, with a search for lower electronic states, in our DFT code (576 atoms): 92 s on one H100.", "dielectric-dependent r²SCAN hybrid single point of the defect in the perfect supercell, with a search for lower electronic states, in our DFT code (576 atoms): 128 s on one H100.", "dielectric-dependent r²SCAN hybrid single point of the host alone in the perfect supercell, with a search for lower electronic states, in our DFT code (576 atoms): 130 s on one H100."]}